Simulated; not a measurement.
{"step": "a step that breaks H246–H247 and forms In36–H246 and O134–H247, which the search gave in place of In–O + H₂ → In–H + H–O", "site": "one of the stack's own In–O bonds", "place": "0.4 Å into the amorphous SiO₂ from interface 1, amorphous InGaZnO₄ under amorphous SiO₂", "stack": "amorphous SiO₂ on amorphous InGaZnO₄ (model 2)", "model": "The clean cell has 245 atoms and is 11.0 × 11.0 Å in the plane. It repeats 14 Å of amorphous InGaZnO₄ and 13 Å of amorphous SiO₂, with no vacuum. The periodic stack has 14 Å of amorphous InGaZnO₄ and 13 Å of amorphous SiO₂, with two abrupt interfaces and no hydrogen. Both glasses were melted and quenched together, with walls to keep their cations from mixing, on the learned potential NEP89, and then annealed on the learned potential PET-MAD, while a restraint kept the layers from polarising along the normal. This one was chosen from 8 that r²SCAN relaxed, by their energies, gaps, built-in fields and odd coordinations. r²SCAN aged it by keeping whichever of 280 local disturbances lowered it, and relaxed its atoms and its period at a fixed area. It is one model of many possible local structures.", "method": "Plane-wave PAW DFT in our DFT code, with waves that fade out about a cutoff of 510 eV and end at 561, the one k-point (¼, ¼, ¼) and 0.01 eV of Gaussian smearing. A model of springs sketched routes for this step, with its possible partners and the sides from which they meet. PET-MAD and another learned potential followed those, and proposed 3 routes. The meta-GGA r²SCAN took a single point at each one's top, and relaxed the ends of each, with all atoms free in a fixed lattice. It ran a climbing-image nudged elastic band of five inner images on 1 of them. The screened hybrid HSE06 then relaxed that route's ends and band again. The values in the double range-separated hybrid HISS are single points on HSE06's structures. The values in r²SCAN+rVV10 and the GGA RPBE are single points on r²SCAN's structures. The periodic images of each stage's fitted dipole are removed by this study's own model of layered dielectrics. Every functional's start, top and end were solved with a search for lower electronic states. This is one step at one site of one model, and another mechanism can be lower. The energies have no vibrations, tunnelling or temperature.", "known_errors": "Against 10 measured activation energies of H₂'s reaction with dangling bonds and of the H's loss, with zero-point terms, HSE06 was 0.35 eV off on average (16% of their size). That missed our marks, but beat predicting no change between like cases. The others' mean misses were: HISS 0.36 eV (17%), r²SCAN 0.39 eV (18%). At the Si and Ge of a channel, its barriers counted from H₂ in the gas were on average 0.33 eV too low (21%), and its energies to free an H atom 0.48 eV too high (18%). Some of the measured barriers count from H₂ dissolved in the oxide, which could move that first error by 0.1 eV (6%) either way. Those are all in Si, SiGe, SiC or SiO₂, and no other material's, passivant's or step's energy was checked. In 162 cases drawn at random, a wider search from another seed found a top over 0.1 eV lower in r²SCAN for 11, by up to 1.05 eV (65% of its barrier). In 124 cases, VASP's r²SCAN barrier on the same structures differed by 0.01 eV on average (0.9%).", "notes": ["The path was begun for the named step, so a more direct one between these ends can be much lower.", "In HSE06 and r²SCAN the step between the relaxed ends differs from its name, as O134–H247 also forms and O87–H247 is parted at both ends.", "In HSE06 and r²SCAN no part of the molecule ends on the bond's own O87."], "conventions": "The reaction energy is the end's less the start's. Each is this route's own local minimum, with the reactants or the products side by side, and their lowest form can lie well under it. Atoms keep their numbers in the clean stack, but for added ones and the site's own H, which follow those, and z runs across the layers. Each near atom is given in one periodic image, so a bond may cross the cell's edge. An IAO charge is an atom's charge in our DFT code's intrinsic atomic orbitals.", "bonds_in_HSE06": {"broken": ["H246–H247"], "formed": ["In36–H246", "O134–H247"]}, "barrier_eV": {"HSE06": 1.57, "HISS": 1.68, "r²SCAN": 1.58, "r²SCAN+rVV10": 1.58, "RPBE": 1.63}, "reverse_barrier_eV": {"HSE06": 0.33, "HISS": 0.39, "r²SCAN": 0.23, "r²SCAN+rVV10": 0.22, "RPBE": 0.21}, "reaction_energy_eV": {"HSE06": 1.24, "HISS": 1.28, "r²SCAN": 1.35, "r²SCAN+rVV10": 1.36, "RPBE": 1.43}, "eV over the neutral site alone and H₂ in the gas": {"start": {"HSE06": 0.19, "HISS": 0.14, "r²SCAN": 0.11, "r²SCAN+rVV10": 0.0, "RPBE": 0.47}, "top": {"HSE06": 1.76, "HISS": 1.82, "r²SCAN": 1.69, "r²SCAN+rVV10": 1.58, "RPBE": 2.1}, "end": {"HSE06": 1.44, "HISS": 1.43, "r²SCAN": 1.46, "r²SCAN+rVV10": 1.36, "RPBE": 1.89}}, "agreement_of_the_functionals": {"spread_of_the_barrier": "0.11 eV, or 7% of HSE06's barrier", "all_give_the_reaction_energy_one_sign": true}, "paths": {"HSE06": {"distance_along_it_angstrom": [0.0, 1.03, 2.03, 2.95, 4.28, 5.39, 6.58], "uncorrected_energy_eV": [0.0, 0.01, 0.02, 0.08, 0.51, 1.57, 1.25], "lengths_angstrom": {"In36–O87": [2.47, 2.47, 2.47, 2.47, 2.46, 2.5, 2.7], "In36–H246": [4.32, 3.62, 4.36, 3.78, 2.75, 1.95, 1.71], "O87–H247": [3.92, 4.24, 3.66, 3.44, 2.94, 2.7, 2.39], "O134–H247": [2.52, 3.12, 2.54, 2.1, 1.84, 1.14, 0.96], "H246–H247": [0.74, 0.74, 0.74, 0.74, 0.74, 1.07, 2.08]}}, "r²SCAN": {"distance_along_it_angstrom": [0.0, 1.0, 1.74, 2.64, 3.95, 5.16, 6.39], "uncorrected_energy_eV": [0.0, 0.02, 0.02, 0.08, 0.48, 1.58, 1.36], "lengths_angstrom": {"In36–O87": [2.44, 2.44, 2.45, 2.44, 2.44, 2.48, 2.65], "In36–H246": [4.32, 4.14, 4.39, 3.84, 2.82, 1.95, 1.72], "O87–H247": [3.9, 4.09, 3.78, 3.37, 2.98, 2.71, 2.29], "O134–H247": [2.5, 3.15, 2.57, 2.16, 1.85, 1.13, 0.97], "H246–H247": [0.74, 0.74, 0.74, 0.74, 0.74, 1.09, 2.09]}}}, "hydrogen's_vibrations_in_r²SCAN": {"moving_atoms_with_all_others_held": ["H246", "H247"], "harmonic_modes_per_cm": {"start": [260, 284, 330, 374, 486, 4432], "top": ["888i", 520, 999, 1139, 1630, 1777], "end": [370, 608, 1001, 1039, 1788, 3578], "H₂ in the gas": [4437]}, "zero_point_energy_to_add_eV": {"barrier": {"H": -0.006, "D": -0.004}, "top_over_H₂_in_the_gas": {"H": 0.1, "D": 0.07}, "reverse_barrier": {"H": -0.144, "D": -0.102}, "reaction_energy": {"H": 0.137, "D": 0.097}}}, "rates": {"about": "Estimates as (kT/h) exp(−barrier/kT), with any zero-point term above, and with no entropy or tunnelling. They are for atoms that already lie as at that end, so the supply of a reactant isn't in them. A barrier under 0.15 eV has none, nor has a path with no top between its ends, or an end that is held or that lies over a dip. The isotope ratio is from the harmonic partition functions of the modes above. An error of 0.1 eV is a factor of 18 at 125 °C, and of 6 at 400 °C.", "forward at 125 °C": {"log10_per_second": {"HSE06": -6.9, "HISS": -8.3, "r²SCAN": -7.0, "r²SCAN+rVV10": -7.0, "RPBE": -7.6}, "spread_in_decades": 1.4, "rate_over_that_with_D_for_every_moving_H": 2.2}, "forward at 400 °C": {"log10_per_second": {"HSE06": 1.4, "HISS": 0.6, "r²SCAN": 1.4, "r²SCAN+rVV10": 1.4, "RPBE": 1.0}, "spread_in_decades": 0.8, "rate_over_that_with_D_for_every_moving_H": 2.1}, "reverse at 125 °C": {"log10_per_second": {"HSE06": 10.6, "HISS": 9.8}, "spread_in_decades": 0.8, "rate_over_that_with_D_for_every_moving_H": 4.0}, "reverse at 400 °C": {"log10_per_second": {"HSE06": 11.8, "HISS": 11.3}, "spread_in_decades": 0.5, "rate_over_that_with_D_for_every_moving_H": 2.5}}, "electrons_in_HSE06": {"gap of amorphous InGaZnO₄, eV": 2.62, "start": {"iao_charges": {"H246": -0.01, "H247": 0.01, "In36": 1.34, "O87": -0.87}}, "top": {"iao_charges": {"H246": -0.26, "H247": 0.31, "In36": 1.24, "O87": -0.88}, "localised orbitals over the valence edge of amorphous InGaZnO₄": [{"eV": 0.14, "spin": "both", "filling": 1.0, "largest_shares": {"H246": 0.38, "O134": 0.13, "O233": 0.12, "H247": 0.09}}]}, "end": {"iao_charges": {"H246": -0.21, "H247": 0.42, "In36": 1.08, "O87": -0.91}, "localised orbitals over the valence edge of amorphous InGaZnO₄": [{"eV": 0.55, "spin": "both", "filling": 1.0, "largest_shares": {"H246": 0.43, "O233": 0.18, "In36": 0.09}}]}}, "ends_in_HSE06": {"start": [{"atom": "H246", "bonds_angstrom": {"H247": 0.741}}, {"atom": "H247", "bonds_angstrom": {"H246": 0.741}}, {"atom": "In36", "bonds_angstrom": {"O134": 2.0, "O221": 2.048, "O233": 2.122, "O120": 2.149, "O87": 2.47}}, {"atom": "O87", "bonds_angstrom": {"Si158": 1.634, "Si149": 1.649, "In36": 2.47}, "bond_angles_degrees": [106.3, 114.5, 125.0]}], "end": [{"atom": "H246", "bonds_angstrom": {"In36": 1.709}}, {"atom": "H247", "bonds_angstrom": {"O134": 0.965}}, {"atom": "In36", "bonds_angstrom": {"H246": 1.709, "O221": 2.084, "O120": 2.186, "O233": 2.204, "O134": 2.333}}, {"atom": "O87", "bonds_angstrom": {"Si158": 1.61, "Si149": 1.63}, "bond_angles_degrees": [127.4]}]}, "near_atoms_in_HSE06_angstrom": {"start": {"H247": [-0.99, 0.8, 1.24], "H246": [-1.43, 0.59, 1.8], "O134": [0.86, -0.01, -0.26], "In36": [0.17, -0.34, -2.11], "Si168": [2.39, -0.04, 0.13], "O87": [-0.64, -2.39, -1.0], "O140": [0.04, -1.69, 2.43], "O104": [-2.62, -1.69, 0.5], "O120": [1.83, 0.96, -2.54], "O193": [2.43, -0.52, 1.67], "Si143": [1.31, -0.71, 2.81], "O233": [-1.45, 1.01, -2.38], "O204": [-1.96, 2.6, -0.28], "O116": [0.72, 0.7, 3.31], "Si149": [-2.28, -2.49, -0.85], "Si157": [-2.62, 1.64, -1.42], "O177": [-3.47, 0.57, -0.55], "Si156": [-3.81, -0.61, 0.49], "O90": [-2.83, -1.76, -2.14], "Si158": [0.33, -3.6, -1.52], "O221": [0.13, -1.36, -3.89], "O192": [1.64, -2.98, -2.2], "O102": [-3.86, -0.06, 2.0], "Si164": [-2.4, 3.37, 1.08], "O128": [0.64, -4.55, -0.25], "O237": [-3.54, 2.58, 1.9], "O205": [-2.81, -3.99, -0.65], "O99": [-0.5, -4.39, -2.7]}, "top, those over 0.1 Å from the start": {"H247": [0.0, 0.0, 0.0], "H246": [-0.99, 0.14, -0.38], "O134": [1.07, -0.3, -0.24], "In36": [-0.12, -0.27, -2.08], "Si168": [2.57, -0.12, 0.23], "O120": [1.61, 1.0, -2.47], "O193": [2.55, -0.52, 1.78], "O233": [-1.67, 1.12, -2.58], "Si157": [-2.72, 1.68, -1.44], "O90": [-2.73, -1.75, -2.15]}, "end, those over 0.1 Å from the start": {"H247": [0.47, -0.79, 0.39], "H246": [-1.15, -0.02, -0.68], "O134": [1.09, -0.33, -0.18], "In36": [-0.23, -0.19, -2.11], "Si168": [2.63, -0.14, 0.26], "O87": [-0.59, -2.54, -0.83], "O140": [0.15, -1.66, 2.44], "O120": [1.6, 0.97, -2.43], "O193": [2.6, -0.56, 1.8], "Si143": [1.43, -0.72, 2.92], "O233": [-1.83, 1.2, -2.71], "Si157": [-2.78, 1.69, -1.47], "O90": [-2.71, -1.82, -2.15], "O192": [1.68, -3.08, -2.16], "O128": [0.63, -4.66, -0.24], "O205": [-2.9, -3.94, -0.58]}}, "run_times": ["r²SCAN relaxation in our DFT code (245 atoms): 64 s on 16 vCPUs (AMD EPYC).", "r²SCAN single point with a search for lower states in our DFT code, 4 runs (245 to 247 atoms): 119 to 312 s each on 16 vCPUs (AMD EPYC, Intel Xeon).", "sketches of the reaction's routes from a model of springs: 4 s on 2 vCPUs (AMD EPYC).", "searches for saddles and their ends with a learned potential, and not DFT (247 atoms): 32 s on one shared H100.", "r²SCAN single point in our DFT code, 3 runs (247 atoms): 52 to 72 s each on 16 vCPUs (AMD EPYC, Intel Xeon).", "r²SCAN relaxation of a reaction's end in our DFT code, 6 runs (247 atoms): 118 to 533 s each on 16 vCPUs (AMD EPYC, Intel Xeon).", "search of the reaction's routes with the learned potential PET-MAD (247 atoms): 697 s on 16 vCPUs (Intel Xeon).", "r²SCAN elastic band in our DFT code (247 atoms): 2,405 s on 16 vCPUs (Intel Xeon).", "HSE06 relaxation in our DFT code (245 atoms): 499 s on 16 vCPUs (AMD EPYC).", "HSE06 single point with a search for lower states in our DFT code, 4 runs (245 to 247 atoms): 34 to 41 s each on one H200.", "HSE06 relaxation of a reaction's end in our DFT code, 2 runs (247 atoms): 18 to 21 s each on one H200.", "HSE06 elastic band in our DFT code (247 atoms): 112 s on one H200.", "HISS single point with a search for lower states in our DFT code, 4 runs (245 to 247 atoms): 54 to 69 s each on one H200.", "RPBE single point with a search for lower states in our DFT code, 4 runs (245 to 247 atoms): 85 to 218 s each on 16 vCPUs (AMD EPYC, Intel Xeon).", "r²SCAN+rVV10 single point with a search for lower states in our DFT code, 4 runs (245 to 247 atoms): 113 to 246 s each on 16 vCPUs (AMD EPYC, Intel Xeon).", "r²SCAN displacements of hydrogen in our DFT code, 3 runs (247 atoms): 409 to 553 s each on 16 vCPUs (AMD EPYC, Intel Xeon)."]}